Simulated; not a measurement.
{"material": "amorphous Sc₀.₈Sm₀.₂O₀.₉₁N₀.₃₉ on 4H-SiC", "family": "amorphous insulators on GaN and silicon carbide", "design": {"channel": "4H-SiC", "host": "Sc", "guest": "Sm", "share": 0.2, "nitrogen": 0.3}, "what": "one periodic stack of amorphous Sc₀.₈Sm₀.₂O₀.₉₁N₀.₃₉ and 4H-SiC(0001), with two interfaces", "formula": "Sc36Sm9C120H24N21O48Si120", "method": "Quenched from the melt with the learned potential PET-MAD, and partly relaxed in r²SCAN (our DFT code) with the channel's inner planes held. The barriers use this stack's line-up, HSE06 edges for the channel, and dielectric-dependent PBE0 edges for the vibrating glass. The channel is two mirrored halves, whose backs are capped with hydrogen and face each other across a gap.", "check_against_measurements": {"summary": "Barriers for holes were compared with 18 photoemission values from three groups, mostly of simple oxides on GaN. A change of insulator within one group's values was 0.63 eV off, against 1.03 eV for predicting no change, but among the metal oxides alone it was hardly better than predicting no change. Barriers for electrons failed the same check (1.6 eV off, no better than no change), and oxynitrides, the interface's own dipole and the other properties are unchecked.", "properties": {"barrier for holes": {"bar": "missed, with an error in a change of 0.63 eV, where 0.5 was allowed and predicting no change gives 1.03", "least_change_taken_as_resolved": "0.65 eV"}}, "failed": {"barrier for electrons": "an error in a change of 1.63 eV, against a bar of 0.50 and 1.60 for predicting no change"}}, "known_limit": "Against 12 measured cases on GaN and SiC, ten of this method's conduction edges were within about 0.8 eV, as often high as low. MgO's was about 3 eV too low, and that of an oxide of Al and Ti 1.5 eV too high. So a change in the barrier for electrons between insulators was no better than predicting none. Where our DFT code holds a lanthanide's 4f shell in the core, it uses pslibrary's PAW files with an added f projector. That projector was set by agreement with VASP, so a repeat in VASP isn't wholly independent.", "caveats": ["The learned potential treated Sm as Y. DFT has Sm with its 4f shell in the core, so the edges leave out any 4f levels.", "By our own rule, a cell is partly crystallised if its cations' strongest Bragg peak is over half a perfect crystal's. Glassy ones have 0.15 to 0.4 of it, and some lie between.", "The hybrid's gaps of these glasses can miss those of real films by about 2 eV either way. Silica's is 9.9 eV against a measured 8.9 (Afanas'ev and Stesmans, 2000), and MgO's barriers on GaN are 2.3 eV for holes and 0.1 for electrons, against a measured 1.2 and 2.8 (Supardan and colleagues, 2019)."], "quench_ps": 13.8, "partly_crystallised": false, "strongest_bragg_peak_of_the_cations": 0.302, "barriers_ev": {"electrons": 0.115, "holes": 0.56}, "r2scan_gap_at_one_k_point_ev": 1.764, "largest_force_left_ev_angstrom": 0.194, "structure_from_learned_potential": {"lattice_angstrom": [[9.228, 5.328, 0.0], [-9.228, 5.328, 0.0], [0.0, 0.0, 46.501]], "sites_fractional": [["Si", 0.9979, 0.5004, 0.5898], ["Si", 0.1631, 0.8329, 0.5901], ["Si", 0.9889, 0.9952, 0.5927], ["Si", 0.1656, 0.3334, 0.5824], ["Si", 0.3267, 0.6678, 0.5929], ["Si", 0.3304, 0.1638, 0.5883], ["Si", 0.4984, 0.5014, 0.5921], ["Si", 0.6599, 0.8418, 0.5902], ["Si", 0.4975, 0.005, 0.5899], ["Si", 0.6669, 0.3345, 0.5881], ["Si", 0.8354, 0.6658, 0.5895], ["Si", 0.8318, 0.1699, 0.5902], ["C", 0.1633, 0.6666, 0.5765], ["C", 0.3292, 0.9989, 0.5755], ["C", 0.1612, 0.1629, 0.5768], ["C", 0.3334, 0.5026, 0.577], ["C", 0.4926, 0.8338, 0.5764], ["C", 0.4975, 0.3347, 0.5764], ["C", 0.6657, 0.6703, 0.5783], ["C", 0.8302, 0.0028, 0.5766], ["C", 0.6665, 0.1683, 0.5755], ["C", 0.8325, 0.5001, 0.5751], ["C", 0.9976, 0.8349, 0.5764], ["C", 0.999, 0.3346, 0.5757], ["Si", 0.1665, 0.6673, 0.5358], ["Si", 0.3327, 0.9992, 0.5352], ["Si", 0.1652, 0.1649, 0.5349], ["Si", 0.3343, 0.5015, 0.5352], ["Si", 0.4983, 0.8334, 0.5358], ["Si", 0.4999, 0.3339, 0.5354], ["Si", 0.6666, 0.6675, 0.5362], ["Si", 0.8324, 0.9999, 0.5358], ["Si", 0.6665, 0.1663, 0.5352], ["Si", 0.8335, 0.5006, 0.5349], ["Si", 0.9993, 0.8336, 0.5357], ["Si", 0.9993, 0.3336, 0.5345], ["C", 0.1667, 0.5, 0.5218], ["C", 0.3333, 0.8333, 0.5218], ["C", 0.1667, 1.0, 0.5218], ["C", 0.3333, 0.3333, 0.5218], ["C", 0.5, 0.6667, 0.5218], ["C", 0.5, 0.1667, 0.5218], ["C", 0.6667, 0.5, 0.5218], ["C", 0.8333, 0.8333, 0.5218], ["C", 0.6667, 1.0, 0.5218], ["C", 0.8333, 0.3333, 0.5218], ["C", 0.0, 0.6667, 0.5218], ["C", 0.0, 0.1667, 0.5218], ["Si", 0.1667, 0.5, 0.481], ["Si", 0.3333, 0.8333, 0.481], ["Si", 0.1667, 1.0, 0.481], ["Si", 0.3333, 0.3333, 0.481], ["Si", 0.5, 0.6667, 0.481], ["Si", 0.5, 0.1667, 0.481], ["Si", 0.6667, 0.5, 0.481], ["Si", 0.8333, 0.8333, 0.481], ["Si", 0.6667, 1.0, 0.481], ["Si", 0.8333, 0.3333, 0.481], ["Si", 0.0, 0.6667, 0.481], ["Si", 0.0, 0.1667, 0.481], ["C", 0.1667, 0.6667, 0.4675], ["C", 0.3333, 0.0, 0.4675], ["C", 0.1667, 0.1667, 0.4675], ["C", 0.3333, 0.5, 0.4675], ["C", 0.5, 0.8333, 0.4675], ["C", 0.5, 0.3333, 0.4675], ["C", 0.6667, 0.6667, 0.4675], ["C", 0.8333, 0.0, 0.4675], ["C", 0.6667, 0.1667, 0.4675], ["C", 0.8333, 0.5, 0.4675], ["C", 0.0, 0.8333, 0.4675], ["C", 0.0, 0.3333, 0.4675], ["Si", 0.1667, 0.6667, 0.4269], ["Si", 0.3333, 0.0, 0.4269], ["Si", 0.1667, 0.1667, 0.4269], ["Si", 0.3333, 0.5, 0.4269], ["Si", 0.5, 0.8333, 0.4269], ["Si", 0.5, 0.3333, 0.4269], ["Si", 0.6667, 0.6667, 0.4269], ["Si", 0.8333, 0.0, 0.4269], ["Si", 0.6667, 0.1667, 0.4269], ["Si", 0.8333, 0.5, 0.4269], ["Si", 0.0, 0.8333, 0.4269], ["Si", 0.0, 0.3333, 0.4269], ["C", 1.0, 0.5, 0.4135], ["C", 0.1667, 0.8333, 0.4135], ["C", 0.0, 0.0, 0.4135], ["C", 0.1667, 0.3333, 0.4135], ["C", 0.3333, 0.6667, 0.4135], ["C", 0.3333, 0.1667, 0.4135], ["C", 0.5, 0.5, 0.4135], ["C", 0.6667, 0.8333, 0.4135], ["C", 0.5, 1.0, 0.4135], ["C", 0.6667, 0.3333, 0.4135], ["C", 0.8333, 0.6667, 0.4135], ["C", 0.8333, 0.1667, 0.4135], ["Si", 1.0, 0.5, 0.3727], ["Si", 0.1667, 0.8333, 0.3727], ["Si", 0.0, 0.0, 0.3727], ["Si", 0.1667, 0.3333, 0.3727], ["Si", 0.3333, 0.6667, 0.3727], ["Si", 0.3333, 0.1667, 0.3727], ["Si", 0.5, 0.5, 0.3727], ["Si", 0.6667, 0.8333, 0.3727], ["Si", 0.5, 1.0, 0.3727], ["Si", 0.6667, 0.3333, 0.3727], ["Si", 0.8333, 0.6667, 0.3727], ["Si", 0.8333, 0.1667, 0.3727], ["C", 0.1667, 0.6667, 0.3592], ["C", 0.3333, 0.0, 0.3592], ["C", 0.1667, 0.1667, 0.3592], ["C", 0.3333, 0.5, 0.3592], ["C", 0.5, 0.8333, 0.3592], ["C", 0.5, 0.3333, 0.3592], ["C", 0.6667, 0.6667, 0.3592], ["C", 0.8333, 0.0, 0.3592], ["C", 0.6667, 0.1667, 0.3592], ["C", 0.8333, 0.5, 0.3592], ["C", 0.0, 0.8333, 0.3592], ["C", 0.0, 0.3333, 0.3592], ["H", 0.1667, 0.6667, 0.3362], ["H", 0.3333, 0.0, 0.3362], ["H", 0.1667, 0.1667, 0.3362], ["H", 0.3333, 0.5, 0.3362], ["H", 0.5, 0.8333, 0.3362], ["H", 0.5, 0.3333, 0.3362], ["H", 0.6667, 0.6667, 0.3362], ["H", 0.8333, 0.0, 0.3362], ["H", 0.6667, 0.1667, 0.3362], ["H", 0.8333, 0.5, 0.3362], ["H", 0.0, 0.8333, 0.3362], ["H", 0.0, 0.3333, 0.3362], ["Si", 0.9996, 0.503, 0.0016], ["Si", 0.1716, 0.8351, 0.9993], ["Si", 0.0029, 0.0003, 0.0006], ["Si", 0.167, 0.3355, 0.9994], ["Si", 0.3363, 0.6677, 0.0016], ["Si", 0.335, 0.1667, 0.0009], ["Si", 0.5004, 0.4991, 0.0005], ["Si", 0.6636, 0.8295, 0.9999], ["Si", 0.5012, 0.0031, 0.9998], ["Si", 0.6664, 0.3378, 0.998], ["Si", 0.8365, 0.6688, 0.9992], ["Si", 0.8326, 0.1652, 0.0004], ["C", 0.1686, 0.6676, 0.0138], ["C", 0.3352, 0.0006, 0.0141], ["C", 0.1674, 0.1691, 0.013], ["C", 0.3332, 0.4991, 0.0136], ["C", 0.5015, 0.8362, 0.0137], ["C", 0.5003, 0.3337, 0.0138], ["C", 0.668, 0.6662, 0.0132], ["C", 0.8333, 0.9984, 0.013], ["C", 0.6681, 0.1696, 0.0124], ["C", 0.8328, 0.5016, 0.0135], ["C", 0.003, 0.8342, 0.0131], ["C", 0.9998, 0.3334, 0.013], ["Si", 0.167, 0.6672, 0.0544], ["Si", 0.3338, 0.9999, 0.0543], ["Si", 0.1669, 0.1674, 0.0541], ["Si", 0.3331, 0.4993, 0.0543], ["Si", 0.5004, 0.8342, 0.0543], ["Si", 0.5004, 0.3334, 0.0542], ["Si", 0.6672, 0.6665, 0.054], ["Si", 0.8331, 0.9995, 0.0541], ["Si", 0.6667, 0.1674, 0.0537], ["Si", 0.8327, 0.5002, 0.0541], ["Si", 0.0004, 0.8333, 0.054], ["Si", 0.9999, 0.3332, 0.0542], ["C", 0.1667, 0.5, 0.0676], ["C", 0.3333, 0.8333, 0.0676], ["C", 0.1667, 1.0, 0.0676], ["C", 0.3333, 0.3333, 0.0676], ["C", 0.5, 0.6667, 0.0676], ["C", 0.5, 0.1667, 0.0676], ["C", 0.6667, 0.5, 0.0676], ["C", 0.8333, 0.8333, 0.0676], ["C", 0.6667, 1.0, 0.0676], ["C", 0.8333, 0.3333, 0.0676], ["C", 0.0, 0.6667, 0.0676], ["C", 0.0, 0.1667, 0.0676], ["Si", 0.1667, 0.5, 0.1083], ["Si", 0.3333, 0.8333, 0.1083], ["Si", 0.1667, 1.0, 0.1083], ["Si", 0.3333, 0.3333, 0.1083], ["Si", 0.5, 0.6667, 0.1083], ["Si", 0.5, 0.1667, 0.1083], ["Si", 0.6667, 0.5, 0.1083], ["Si", 0.8333, 0.8333, 0.1083], ["Si", 0.6667, 1.0, 0.1083], ["Si", 0.8333, 0.3333, 0.1083], ["Si", 0.0, 0.6667, 0.1083], ["Si", 0.0, 0.1667, 0.1083], ["C", 0.1667, 0.6667, 0.1219], ["C", 0.3333, 0.0, 0.1219], ["C", 0.1667, 0.1667, 0.1219], ["C", 0.3333, 0.5, 0.1219], ["C", 0.5, 0.8333, 0.1219], ["C", 0.5, 0.3333, 0.1219], ["C", 0.6667, 0.6667, 0.1219], ["C", 0.8333, 0.0, 0.1219], ["C", 0.6667, 0.1667, 0.1219], ["C", 0.8333, 0.5, 0.1219], ["C", 0.0, 0.8333, 0.1219], ["C", 0.0, 0.3333, 0.1219], ["Si", 0.1667, 0.6667, 0.1625], ["Si", 0.3333, 0.0, 0.1625], ["Si", 0.1667, 0.1667, 0.1625], ["Si", 0.3333, 0.5, 0.1625], ["Si", 0.5, 0.8333, 0.1625], ["Si", 0.5, 0.3333, 0.1625], ["Si", 0.6667, 0.6667, 0.1625], ["Si", 0.8333, 0.0, 0.1625], ["Si", 0.6667, 0.1667, 0.1625], ["Si", 0.8333, 0.5, 0.1625], ["Si", 0.0, 0.8333, 0.1625], ["Si", 0.0, 0.3333, 0.1625], ["C", 1.0, 0.5, 0.1759], ["C", 0.1667, 0.8333, 0.1759], ["C", 0.0, 0.0, 0.1759], ["C", 0.1667, 0.3333, 0.1759], ["C", 0.3333, 0.6667, 0.1759], ["C", 0.3333, 0.1667, 0.1759], ["C", 0.5, 0.5, 0.1759], ["C", 0.6667, 0.8333, 0.1759], ["C", 0.5, 1.0, 0.1759], ["C", 0.6667, 0.3333, 0.1759], ["C", 0.8333, 0.6667, 0.1759], ["C", 0.8333, 0.1667, 0.1759], ["Si", 1.0, 0.5, 0.2166], ["Si", 0.1667, 0.8333, 0.2166], ["Si", 0.0, 0.0, 0.2166], ["Si", 0.1667, 0.3333, 0.2166], ["Si", 0.3333, 0.6667, 0.2166], ["Si", 0.3333, 0.1667, 0.2166], ["Si", 0.5, 0.5, 0.2166], ["Si", 0.6667, 0.8333, 0.2166], ["Si", 0.5, 1.0, 0.2166], ["Si", 0.6667, 0.3333, 0.2166], ["Si", 0.8333, 0.6667, 0.2166], ["Si", 0.8333, 0.1667, 0.2166], ["C", 0.1667, 0.6667, 0.2301], ["C", 0.3333, 0.0, 0.2301], ["C", 0.1667, 0.1667, 0.2301], ["C", 0.3333, 0.5, 0.2301], ["C", 0.5, 0.8333, 0.2301], ["C", 0.5, 0.3333, 0.2301], ["C", 0.6667, 0.6667, 0.2301], ["C", 0.8333, 0.0, 0.2301], ["C", 0.6667, 0.1667, 0.2301], ["C", 0.8333, 0.5, 0.2301], ["C", 0.0, 0.8333, 0.2301], ["C", 0.0, 0.3333, 0.2301], ["H", 0.1667, 0.6667, 0.2532], ["H", 0.3333, 0.0, 0.2532], ["H", 0.1667, 0.1667, 0.2532], ["H", 0.3333, 0.5, 0.2532], ["H", 0.5, 0.8333, 0.2532], ["H", 0.5, 0.3333, 0.2532], ["H", 0.6667, 0.6667, 0.2532], ["H", 0.8333, 0.0, 0.2532], ["H", 0.6667, 0.1667, 0.2532], ["H", 0.8333, 0.5, 0.2532], ["H", 0.0, 0.8333, 0.2532], ["H", 0.0, 0.3333, 0.2532], ["O", 0.6969, 0.4966, 0.7365], ["Sc", 0.3546, 0.8219, 0.9404], ["Sm", 0.3468, 0.5132, 0.9352], ["O", 0.765, 0.6933, 0.6887], ["Sc", 0.7964, 0.3551, 0.8817], ["O", 0.1861, 0.6327, 0.7298], ["O", 0.4985, 0.5017, 0.9652], ["Sc", 0.1748, 0.4809, 0.7605], ["O", 0.6507, 0.8576, 0.6254], ["O", 0.7138, 0.9225, 0.8051], ["O", 0.5693, 0.9223, 0.7458], ["O", 0.3695, 0.8785, 0.6953], ["Sc", 0.1772, 0.8818, 0.8189], ["O", 0.8422, 0.5405, 0.9112], ["Sc", 0.8267, 0.9749, 0.9441], ["N", 0.6997, 0.2287, 0.7379], ["O", 0.0292, 0.8951, 0.8496], ["Sc", 0.2364, 0.7626, 0.8809], ["Sm", 0.6198, 0.7799, 0.8852], ["O", 0.9843, 0.4899, 0.6245], ["O", 0.3245, 0.139, 0.9117], ["O", 0.007, 0.002, 0.9647], ["Sc", 0.5447, 0.0821, 0.7653], ["Sc", 0.4129, 0.3302, 0.8829], ["O", 0.1374, 0.69, 0.8418], ["N", 0.1927, 0.2353, 0.8721], ["Sm", 0.4687, 0.8578, 0.6542], ["Sc", 0.182, 0.8287, 0.7155], ["O", 0.6663, 0.3356, 0.6235], ["O", 0.6285, 0.5853, 0.7902], ["O", 0.0632, 0.8077, 0.6804], ["Sc", 0.6731, 0.5203, 0.9384], ["Sm", 0.787, 0.089, 0.7218], ["O", 0.9468, 0.7373, 0.8019], ["O", 0.9063, 0.4729, 0.6805], ["N", 0.1769, 0.0238, 0.7237], ["Sc", 0.4939, 0.3161, 0.6443], ["O", 0.9571, 0.1218, 0.8322], ["O", 0.5923, 0.2489, 0.8982], ["O", 0.5827, 0.2908, 0.6789], ["O", 0.1539, 0.8298, 0.6256], ["Sc", 0.9847, 0.3423, 0.9437], ["N", 0.5204, 0.5344, 0.9049], ["O", 0.313, 0.9395, 0.7816], ["O", 0.451, 0.2284, 0.7682], ["N", 0.3444, 0.0013, 0.8521], ["O", 0.6605, 0.8265, 0.9647], ["Sc", 0.2428, 0.0679, 0.7656], ["Sc", 0.7712, 0.2965, 0.6571], ["N", 0.7694, 0.8053, 0.7439], ["Sc", 0.6102, 0.7867, 0.7705], ["N", 0.2057, 0.0885, 0.8091], ["Sc", 0.59, 0.6064, 0.7146], ["Sc", 0.9395, 0.1429, 0.8776], ["Sm", 0.6931, 0.7072, 0.6476], ["N", 0.4978, 0.4997, 0.6295], ["O", 0.1624, 0.3458, 0.9631], ["Sc", 0.4015, 0.7361, 0.7197], ["Sc", 0.9286, 0.8541, 0.7112], ["O", 0.997, 0.5048, 0.9661], ["Sc", 0.562, 0.2979, 0.7221], ["Sc", 0.9955, 0.6421, 0.6508], ["N", 0.6539, 0.3456, 0.9616], ["Sc", 0.5291, 0.0549, 0.8764], ["N", 0.8121, 0.4934, 0.8481], ["Sc", 0.9693, 0.5642, 0.8166], ["Sc", 0.5034, 0.1784, 0.9398], ["O", 0.8457, 0.1935, 0.6249], ["Sc", 0.166, 0.9963, 0.9395], ["Sc", 0.9521, 0.136, 0.6552], ["O", 0.4634, 0.3468, 0.8391], ["O", 0.0364, 0.3148, 0.7332], ["Sm", 0.1595, 0.0063, 0.6536], ["N", 0.978, 0.9913, 0.6294], ["N", 0.1134, 0.8382, 0.9043], ["O", 0.9487, 0.0413, 0.6953], ["O", 0.0087, 0.485, 0.7811], ["N", 0.7406, 0.1398, 0.8634], ["N", 0.1807, 0.8363, 0.9625], ["Sc", 0.8738, 0.8859, 0.8222], ["O", 0.8411, 0.1605, 0.9642], ["O", 0.6076, 0.1478, 0.8055], ["Sc", 0.3299, 0.5064, 0.6539], ["O", 0.3517, 0.6712, 0.9663], ["O", 0.8427, 0.6685, 0.9636], ["N", 0.4801, 0.6677, 0.6842], ["O", 0.4978, 0.0069, 0.9638], ["Sc", 0.6521, 0.5346, 0.8305], ["Sc", 0.4299, 0.1637, 0.8178], ["N", 0.8429, 0.947, 0.9023], ["N", 0.7255, 0.7299, 0.8498], ["Sm", 0.9176, 0.4687, 0.7277], ["O", 0.9799, 0.7094, 0.7359], ["O", 0.9492, 0.311, 0.9031], ["N", 0.4511, 0.8609, 0.899], ["O", 0.328, 0.1558, 0.6236], ["O", 0.2482, 0.3731, 0.788], ["O", 0.331, 0.1555, 0.9659], ["O", 0.4141, 0.3774, 0.7235], ["Sc", 0.8198, 0.666, 0.7634], ["O", 0.1887, 0.6243, 0.9184], ["Sc", 0.441, 0.4377, 0.7679], ["Sc", 0.1782, 0.245, 0.8255], ["Sc", 0.1899, 0.0317, 0.8751], ["N", 0.3193, 0.6589, 0.6292], ["O", 0.8438, 0.6557, 0.6251], ["Sm", 0.1741, 0.2347, 0.7101], ["Sm", 0.8934, 0.7097, 0.8765], ["Sc", 0.7634, 0.1147, 0.8212], ["N", 0.431, 0.6116, 0.7517], ["Sc", 0.0263, 0.6648, 0.9359], ["N", 0.1816, 0.2781, 0.6637], ["O", 0.7657, 0.1303, 0.6779], ["O", 0.4985, 0.0213, 0.6243]]}, "structure_after_r2scan": {"lattice_angstrom": [[9.228, 5.328, 0.0], [-9.228, 5.328, 0.0], [0.0, 0.0, 46.501]], "sites_fractional": [["Si", 0.0018, 0.5031, 0.59], ["Si", 0.169, 0.8318, 0.5896], ["Si", 0.992, 0.9923, 0.5911], ["Si", 0.1666, 0.3322, 0.5827], ["Si", 0.3298, 0.6645, 0.5922], ["Si", 0.3304, 0.1611, 0.5881], ["Si", 0.4984, 0.4973, 0.5916], ["Si", 0.6623, 0.8414, 0.5896], ["Si", 0.5028, 0.0067, 0.59], ["Si", 0.67, 0.3346, 0.5887], ["Si", 0.8372, 0.6651, 0.5893], ["Si", 0.8343, 0.1682, 0.5895], ["C", 0.1671, 0.6655, 0.5759], ["C", 0.3339, 0.9992, 0.5752], ["C", 0.1628, 0.1624, 0.5762], ["C", 0.3347, 0.4999, 0.5763], ["C", 0.495, 0.8343, 0.5763], ["C", 0.4995, 0.3321, 0.5765], ["C", 0.6666, 0.669, 0.5782], ["C", 0.8324, 0.0015, 0.5758], ["C", 0.6698, 0.1692, 0.5755], ["C", 0.834, 0.4993, 0.5752], ["C", 0.0011, 0.8323, 0.576], ["C", 0.0007, 0.3348, 0.5759], ["Si", 0.167, 0.6669, 0.5357], ["Si", 0.3337, 0.9992, 0.5352], ["Si", 0.1655, 0.1652, 0.5348], ["Si", 0.3341, 0.5006, 0.535], ["Si", 0.4983, 0.8336, 0.5359], ["Si", 0.5003, 0.3333, 0.5356], ["Si", 0.6667, 0.6671, 0.5363], ["Si", 0.8327, 0.9998, 0.5355], ["Si", 0.667, 0.1665, 0.5353], ["Si", 0.8338, 0.5003, 0.5352], ["Si", 0.9998, 0.8328, 0.5356], ["Si", 0.9998, 0.3338, 0.5347], ["C", 0.1667, 0.5, 0.5218], ["C", 0.3333, 0.8333, 0.5218], ["C", 0.1667, 1.0, 0.5218], ["C", 0.3333, 0.3333, 0.5218], ["C", 0.5, 0.6667, 0.5218], ["C", 0.5, 0.1667, 0.5218], ["C", 0.6667, 0.5, 0.5218], ["C", 0.8333, 0.8333, 0.5218], ["C", 0.6667, 1.0, 0.5218], ["C", 0.8333, 0.3333, 0.5218], ["C", 0.0, 0.6667, 0.5218], ["C", 0.0, 0.1667, 0.5218], ["Si", 0.1667, 0.5, 0.481], ["Si", 0.3333, 0.8333, 0.481], ["Si", 0.1667, 1.0, 0.481], ["Si", 0.3333, 0.3333, 0.481], ["Si", 0.5, 0.6667, 0.481], ["Si", 0.5, 0.1667, 0.481], ["Si", 0.6667, 0.5, 0.481], ["Si", 0.8333, 0.8333, 0.481], ["Si", 0.6667, 1.0, 0.481], ["Si", 0.8333, 0.3333, 0.481], ["Si", 0.0, 0.6667, 0.481], ["Si", 0.0, 0.1667, 0.481], ["C", 0.1667, 0.6667, 0.4675], ["C", 0.3333, 0.0, 0.4675], ["C", 0.1667, 0.1667, 0.4675], ["C", 0.3333, 0.5, 0.4675], ["C", 0.5, 0.8333, 0.4675], ["C", 0.5, 0.3333, 0.4675], ["C", 0.6667, 0.6667, 0.4675], ["C", 0.8333, 0.0, 0.4675], ["C", 0.6667, 0.1667, 0.4675], ["C", 0.8333, 0.5, 0.4675], ["C", 0.0, 0.8333, 0.4675], ["C", 0.0, 0.3333, 0.4675], ["Si", 0.1667, 0.6667, 0.4269], ["Si", 0.3333, 0.0, 0.4269], ["Si", 0.1667, 0.1667, 0.4269], ["Si", 0.3333, 0.5, 0.4269], ["Si", 0.5, 0.8333, 0.4269], ["Si", 0.5, 0.3333, 0.4269], ["Si", 0.6667, 0.6667, 0.4269], ["Si", 0.8333, 0.0, 0.4269], ["Si", 0.6667, 0.1667, 0.4269], ["Si", 0.8333, 0.5, 0.4269], ["Si", 0.0, 0.8333, 0.4269], ["Si", 0.0, 0.3333, 0.4269], ["C", 1.0, 0.5, 0.4135], ["C", 0.1667, 0.8333, 0.4135], ["C", 0.0, 0.0, 0.4135], ["C", 0.1667, 0.3333, 0.4135], ["C", 0.3333, 0.6667, 0.4135], ["C", 0.3333, 0.1667, 0.4135], ["C", 0.5, 0.5, 0.4135], ["C", 0.6667, 0.8333, 0.4135], ["C", 0.5, 1.0, 0.4135], ["C", 0.6667, 0.3333, 0.4135], ["C", 0.8333, 0.6667, 0.4135], ["C", 0.8333, 0.1667, 0.4135], ["Si", 1.0, 0.5, 0.3727], ["Si", 0.1667, 0.8333, 0.3727], ["Si", 0.0, 0.0, 0.3727], ["Si", 0.1667, 0.3333, 0.3727], ["Si", 0.3333, 0.6667, 0.3727], ["Si", 0.3333, 0.1667, 0.3727], ["Si", 0.5, 0.5, 0.3727], ["Si", 0.6667, 0.8333, 0.3727], ["Si", 0.5, 1.0, 0.3727], ["Si", 0.6667, 0.3333, 0.3727], ["Si", 0.8333, 0.6667, 0.3727], ["Si", 0.8333, 0.1667, 0.3727], ["C", 0.1667, 0.6667, 0.3592], ["C", 0.3333, 0.0, 0.3592], ["C", 0.1667, 0.1667, 0.3592], ["C", 0.3333, 0.5, 0.3592], ["C", 0.5, 0.8333, 0.3592], ["C", 0.5, 0.3333, 0.3592], ["C", 0.6667, 0.6667, 0.3592], ["C", 0.8333, 0.0, 0.3592], ["C", 0.6667, 0.1667, 0.3592], ["C", 0.8333, 0.5, 0.3592], ["C", 0.0, 0.8333, 0.3592], ["C", 0.0, 0.3333, 0.3592], ["H", 0.1667, 0.6667, 0.3362], ["H", 0.3333, 0.0, 0.3362], ["H", 0.1667, 0.1667, 0.3362], ["H", 0.3333, 0.5, 0.3362], ["H", 0.5, 0.8333, 0.3362], ["H", 0.5, 0.3333, 0.3362], ["H", 0.6667, 0.6667, 0.3362], ["H", 0.8333, 0.0, 0.3362], ["H", 0.6667, 0.1667, 0.3362], ["H", 0.8333, 0.5, 0.3362], ["H", 0.0, 0.8333, 0.3362], ["H", 0.0, 0.3333, 0.3362], ["Si", 0.998, 0.4992, 0.0019], ["Si", 0.169, 0.8331, 0.9997], ["Si", 0.0013, 0.9997, 0.0005], ["Si", 0.1667, 0.3348, 0.999], ["Si", 0.3344, 0.6671, 0.0016], ["Si", 0.3329, 0.1652, 0.0004], ["Si", 0.5013, 0.5001, 0.0005], ["Si", 0.6652, 0.8306, 0.9993], ["Si", 0.5002, 0.0004, 0.9999], ["Si", 0.6641, 0.3347, 0.9981], ["Si", 0.8356, 0.6667, 0.9993], ["Si", 0.8347, 0.1671, 0.9994], ["C", 0.1668, 0.6659, 0.014], ["C", 0.3347, 0.9999, 0.0139], ["C", 0.1667, 0.1682, 0.0128], ["C", 0.3333, 0.4993, 0.0133], ["C", 0.5013, 0.8347, 0.0135], ["C", 0.4984, 0.3325, 0.0136], ["C", 0.6686, 0.6668, 0.0131], ["C", 0.8333, 0.9993, 0.0128], ["C", 0.6678, 0.1676, 0.0121], ["C", 0.8316, 0.4995, 0.0136], ["C", 0.0012, 0.8334, 0.0132], ["C", 0.0003, 0.3325, 0.0134], ["Si", 0.1667, 0.6668, 0.0544], ["Si", 0.3336, 0.9998, 0.0542], ["Si", 0.1667, 0.1673, 0.0539], ["Si", 0.3329, 0.4992, 0.0541], ["Si", 0.5005, 0.834, 0.0542], ["Si", 0.4998, 0.3331, 0.054], ["Si", 0.6674, 0.6667, 0.0539], ["Si", 0.8331, 0.9997, 0.0538], ["Si", 0.6668, 0.167, 0.0535], ["Si", 0.8322, 0.4997, 0.054], ["Si", 1.0, 0.833, 0.0539], ["Si", 0.0, 0.3328, 0.0541], ["C", 0.1667, 0.5, 0.0676], ["C", 0.3333, 0.8333, 0.0676], ["C", 0.1667, 1.0, 0.0676], ["C", 0.3333, 0.3333, 0.0676], ["C", 0.5, 0.6667, 0.0676], ["C", 0.5, 0.1667, 0.0676], ["C", 0.6667, 0.5, 0.0676], ["C", 0.8333, 0.8333, 0.0676], ["C", 0.6667, 1.0, 0.0676], ["C", 0.8333, 0.3333, 0.0676], ["C", 0.0, 0.6667, 0.0676], ["C", 0.0, 0.1667, 0.0676], ["Si", 0.1667, 0.5, 0.1083], ["Si", 0.3333, 0.8333, 0.1083], ["Si", 0.1667, 1.0, 0.1083], ["Si", 0.3333, 0.3333, 0.1083], ["Si", 0.5, 0.6667, 0.1083], ["Si", 0.5, 0.1667, 0.1083], ["Si", 0.6667, 0.5, 0.1083], ["Si", 0.8333, 0.8333, 0.1083], ["Si", 0.6667, 1.0, 0.1083], ["Si", 0.8333, 0.3333, 0.1083], ["Si", 0.0, 0.6667, 0.1083], ["Si", 0.0, 0.1667, 0.1083], ["C", 0.1667, 0.6667, 0.1219], ["C", 0.3333, 0.0, 0.1219], ["C", 0.1667, 0.1667, 0.1219], ["C", 0.3333, 0.5, 0.1219], ["C", 0.5, 0.8333, 0.1219], ["C", 0.5, 0.3333, 0.1219], ["C", 0.6667, 0.6667, 0.1219], ["C", 0.8333, 0.0, 0.1219], ["C", 0.6667, 0.1667, 0.1219], ["C", 0.8333, 0.5, 0.1219], ["C", 0.0, 0.8333, 0.1219], ["C", 0.0, 0.3333, 0.1219], ["Si", 0.1667, 0.6667, 0.1625], ["Si", 0.3333, 0.0, 0.1625], ["Si", 0.1667, 0.1667, 0.1625], ["Si", 0.3333, 0.5, 0.1625], ["Si", 0.5, 0.8333, 0.1625], ["Si", 0.5, 0.3333, 0.1625], ["Si", 0.6667, 0.6667, 0.1625], ["Si", 0.8333, 0.0, 0.1625], ["Si", 0.6667, 0.1667, 0.1625], ["Si", 0.8333, 0.5, 0.1625], ["Si", 0.0, 0.8333, 0.1625], ["Si", 0.0, 0.3333, 0.1625], ["C", 1.0, 0.5, 0.1759], ["C", 0.1667, 0.8333, 0.1759], ["C", 0.0, 0.0, 0.1759], ["C", 0.1667, 0.3333, 0.1759], ["C", 0.3333, 0.6667, 0.1759], ["C", 0.3333, 0.1667, 0.1759], ["C", 0.5, 0.5, 0.1759], ["C", 0.6667, 0.8333, 0.1759], ["C", 0.5, 1.0, 0.1759], ["C", 0.6667, 0.3333, 0.1759], ["C", 0.8333, 0.6667, 0.1759], ["C", 0.8333, 0.1667, 0.1759], ["Si", 1.0, 0.5, 0.2166], ["Si", 0.1667, 0.8333, 0.2166], ["Si", 0.0, 0.0, 0.2166], ["Si", 0.1667, 0.3333, 0.2166], ["Si", 0.3333, 0.6667, 0.2166], ["Si", 0.3333, 0.1667, 0.2166], ["Si", 0.5, 0.5, 0.2166], ["Si", 0.6667, 0.8333, 0.2166], ["Si", 0.5, 1.0, 0.2166], ["Si", 0.6667, 0.3333, 0.2166], ["Si", 0.8333, 0.6667, 0.2166], ["Si", 0.8333, 0.1667, 0.2166], ["C", 0.1667, 0.6667, 0.2301], ["C", 0.3333, 0.0, 0.2301], ["C", 0.1667, 0.1667, 0.2301], ["C", 0.3333, 0.5, 0.2301], ["C", 0.5, 0.8333, 0.2301], ["C", 0.5, 0.3333, 0.2301], ["C", 0.6667, 0.6667, 0.2301], ["C", 0.8333, 0.0, 0.2301], ["C", 0.6667, 0.1667, 0.2301], ["C", 0.8333, 0.5, 0.2301], ["C", 0.0, 0.8333, 0.2301], ["C", 0.0, 0.3333, 0.2301], ["H", 0.1667, 0.6667, 0.2532], ["H", 0.3333, 0.0, 0.2532], ["H", 0.1667, 0.1667, 0.2532], ["H", 0.3333, 0.5, 0.2532], ["H", 0.5, 0.8333, 0.2532], ["H", 0.5, 0.3333, 0.2532], ["H", 0.6667, 0.6667, 0.2532], ["H", 0.8333, 0.0, 0.2532], ["H", 0.6667, 0.1667, 0.2532], ["H", 0.8333, 0.5, 0.2532], ["H", 0.0, 0.8333, 0.2532], ["H", 0.0, 0.3333, 0.2532], ["O", 0.6817, 0.4403, 0.7368], ["Sc", 0.344, 0.8199, 0.9409], ["Sm", 0.353, 0.5184, 0.9337], ["O", 0.7618, 0.6262, 0.6855], ["Sc", 0.7817, 0.2854, 0.8806], ["O", 0.1767, 0.5759, 0.7285], ["O", 0.5058, 0.5069, 0.9653], ["Sc", 0.1682, 0.4259, 0.7596], ["O", 0.6534, 0.8608, 0.6243], ["O", 0.7047, 0.8628, 0.8047], ["O", 0.5579, 0.8635, 0.7472], ["O", 0.3678, 0.8438, 0.7002], ["Sc", 0.1744, 0.8328, 0.818], ["O", 0.8379, 0.5115, 0.9128], ["Sc", 0.8302, 0.9823, 0.9431], ["N", 0.6832, 0.1678, 0.7352], ["O", 0.0328, 0.8607, 0.8486], ["Sc", 0.2229, 0.6975, 0.8838], ["Sm", 0.6359, 0.7475, 0.8853], ["O", 0.9955, 0.4993, 0.6245], ["O", 0.3228, 0.1131, 0.9103], ["O", 0.0047, 0.0004, 0.9645], ["Sc", 0.5279, 0.0248, 0.7637], ["Sc", 0.3961, 0.296, 0.882], ["O", 0.1109, 0.6392, 0.845], ["N", 0.1822, 0.1915, 0.8695], ["Sm", 0.4602, 0.8504, 0.6552], ["Sc", 0.1701, 0.7747, 0.7162], ["O", 0.6696, 0.3361, 0.6245], ["O", 0.6193, 0.5318, 0.7893], ["O", 0.0566, 0.7522, 0.6798], ["Sc", 0.6714, 0.5088, 0.9387], ["Sm", 0.7666, 0.0183, 0.7199], ["O", 0.9384, 0.6836, 0.8017], ["O", 0.8561, 0.39, 0.6787], ["N", 0.1524, 0.9648, 0.7237], ["Sc", 0.4856, 0.3018, 0.644], ["O", 0.9497, 0.0741, 0.8295], ["O", 0.5919, 0.1831, 0.9004], ["O", 0.5357, 0.2147, 0.6767], ["O", 0.178, 0.834, 0.6244], ["Sc", 0.0001, 0.3517, 0.94], ["N", 0.5176, 0.4974, 0.9041], ["O", 0.2981, 0.8835, 0.7794], ["O", 0.441, 0.1724, 0.763], ["N", 0.3452, 0.953, 0.851], ["O", 0.6667, 0.832, 0.9641], ["Sc", 0.2331, 0.0198, 0.7647], ["Sc", 0.7111, 0.2114, 0.6552], ["N", 0.756, 0.7485, 0.7411], ["Sc", 0.6001, 0.7271, 0.7705], ["N", 0.2073, 0.0387, 0.8086], ["Sc", 0.5881, 0.5587, 0.7126], ["Sc", 0.9465, 0.1018, 0.8763], ["Sm", 0.6833, 0.7003, 0.6481], ["N", 0.4911, 0.4862, 0.6288], ["O", 0.1639, 0.3447, 0.9628], ["Sc", 0.3944, 0.6888, 0.7205], ["Sc", 0.9235, 0.8023, 0.7094], ["O", 0.9931, 0.4953, 0.9667], ["Sc", 0.5465, 0.2404, 0.7203], ["Sc", 0.9277, 0.5761, 0.6547], ["N", 0.6492, 0.3369, 0.9616], ["Sc", 0.5162, 0.9927, 0.8784], ["N", 0.7976, 0.4223, 0.8455], ["Sc", 0.9625, 0.5095, 0.8157], ["Sc", 0.5012, 0.1684, 0.9403], ["O", 0.8446, 0.1841, 0.6246], ["Sc", 0.1605, 0.9902, 0.94], ["Sc", 0.9437, 0.111, 0.6533], ["O", 0.4575, 0.2984, 0.8393], ["O", 0.0181, 0.26, 0.7326], ["Sm", 0.1512, 0.9753, 0.6541], ["N", 0.9809, 0.9821, 0.6273], ["N", 0.1312, 0.8053, 0.9046], ["O", 0.9403, 0.9855, 0.69], ["O", 0.0135, 0.4289, 0.7831], ["N", 0.7221, 0.0709, 0.8628], ["N", 0.1732, 0.8313, 0.9627], ["Sc", 0.8719, 0.8365, 0.8215], ["O", 0.8499, 0.1695, 0.9635], ["O", 0.5987, 0.0936, 0.8033], ["Sc", 0.3229, 0.4899, 0.6533], ["O", 0.3436, 0.6737, 0.9662], ["O", 0.8421, 0.662, 0.9635], ["N", 0.4835, 0.6391, 0.6844], ["O", 0.4923, 0.9983, 0.9634], ["Sc", 0.6461, 0.4819, 0.8296], ["Sc", 0.4299, 0.1149, 0.8191], ["N", 0.8584, 0.9213, 0.9034], ["N", 0.73, 0.6787, 0.8489], ["Sm", 0.9011, 0.404, 0.7259], ["O", 0.9668, 0.6521, 0.7351], ["O", 0.9355, 0.2557, 0.902], ["N", 0.4344, 0.7933, 0.901], ["O", 0.3223, 0.1493, 0.6232], ["O", 0.2392, 0.3021, 0.7828], ["O", 0.3245, 0.1494, 0.9651], ["O", 0.4132, 0.3351, 0.7197], ["Sc", 0.8098, 0.6124, 0.7622], ["O", 0.1481, 0.5536, 0.9182], ["Sc", 0.4395, 0.3833, 0.7649], ["Sc", 0.1697, 0.1918, 0.8228], ["Sc", 0.1932, 0.9851, 0.8749], ["N", 0.328, 0.6474, 0.6283], ["O", 0.8406, 0.6521, 0.6246], ["Sm", 0.1655, 0.1956, 0.7091], ["Sm", 0.9075, 0.6487, 0.8723], ["Sc", 0.749, 0.0544, 0.8202], ["N", 0.4202, 0.5556, 0.7511], ["Sc", 0.0106, 0.6487, 0.9383], ["N", 0.168, 0.2616, 0.6633], ["O", 0.7209, 0.0467, 0.6747], ["O", 0.5173, 0.0331, 0.6249]]}, "definitions": "The barrier for holes is the channel's valence edge less the insulator's, and that for electrons is the insulator's conduction edge less the channel's. By our own rule, the glass's valence edge passes over one filled level for every 20 anions, which in oxides usually puts it 0.2 to 0.7 eV under the highest, and with nitrogen can put it further. Its conduction edge passes over up to as many empty levels that are spread over fewer than ten atoms.", "run_times": ["r²SCAN and HSE06 on the channel's crystal in our DFT code (8 atoms): 8 s on 16 vCPUs (Intel Xeon).", "melt, quench and vibrations of the glass with PET-MAD, 6 runs (106 atoms): 2,243 to 2,583 s each on 4 vCPUs (AMD EPYC).", "r²SCAN relaxation of the glass in our DFT code, 6 runs (106 atoms): 162 to 880 s each on 16 vCPUs (AMD EPYC, Intel Xeon).", "levels of the glass in our DFT code, once with HSE06 and twice with dielectric-dependent PBE0, 6 runs (106 atoms): 302 to 674 s each on 16 vCPUs (AMD EPYC, Intel Xeon).", "melt and quench of the insulator on the channel with PET-MAD, 10 runs (282 atoms): 1,189 to 2,084 s each on 16 vCPUs (AMD EPYC).", "r²SCAN relaxation of the stack in our DFT code, 10 runs (378 atoms): 289 to 754 s each on 16 vCPUs (AMD EPYC, Intel Xeon)."]}